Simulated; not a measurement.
{"formula": "Y6C3Se2", "space_group": "C2/m", "property": "magnetic ground state among collinear orders", "method": {"name": "r²SCAN", "program": "dft", "known_error": "On metals with no moment on V to Ni or in an f shell in our tests, it told rightly whether a magnet has a net moment or is an antiferromagnet in 4 of 7, gave moments to 7 of 18 that have no magnetic order, and made weak magnets' moments several times too large. Its competing phases and elements may have used one too. Put on one zero, their energies agreed within 0.13 meV per atom in nine of ten, but about one magnetic run in fifty ended in another state."}, "caution": "Some of these results are doubtful; see the notes after them.", "structure": {"cell": {"a": 6.428, "b": 11.135, "c": 6.935, "beta": 108.11}, "sites": [["Y", "4i", 0.2636, 0, 0.8031], ["Y", "8j", 0.2319, 0.1686, 0.2011], ["C", "2a", 0, 0, 0], ["C", "4g", 0, 0.3312, 0], ["Se", "4h", 0, 0.1659, 0.5]], "relaxed_in": "r²SCAN", "starting_structure": "a calculated one from the Alexandria database"}, "values": {"magnetic_order": "ferromagnetic", "kind_of_order_is_decided_in_this_method": false, "net_moment_μB_per_formula_unit": 0.94, "magnetisation_T": 0.047, "spin_polarisation_at_fermi_level_percent": -18, "list_of_orders": [{"order": "parallel spins", "energy_meV_per_magnetic_atom": 0}, {"order": "no moments", "energy_meV_per_magnetic_atom": 18.7}]}, "ground_state": {"method": "r²SCAN", "program": "dft", "energy_above_hull_meV_per_atom": 0}, "notes_on_the_results": {"notes": ["By their coarse meshes of k-points, the list's energies can be several meV off.", "The polarisation is averaged over about 0.1 eV, and is negative since it favours the minority spin.", "The magnetic order is undecided, since a rougher run with opposed spins, which are slight within the atomic spheres, ended near or below parallel spins and wasn't followed up. The values are for the lowest of the other states. The pairs that Se bridges at over 140° are Y–Se–Y at 5.82 Å (179°). The moment lies between the atoms. DFT often gives a metal weak moments that the real one lacks, so this one's may not be real.", "No state is clearly lower than this one, of those found from seven collinear starts. The list's distances and energies, per Y, are from rougher runs with fewer k-points, on the structure relaxed from parallel spins. With the two compared states relaxed and with the full k-points, the best other state lies 16.0 meV per Y higher. Most of the moment lies outside the spheres of the atoms that count as magnetic, so these energies aren't couplings between those atoms' spins. One rougher run, whose opposed spins are slight within the atomic spheres, ended 0.6 meV per Y above parallel spins, and isn't counted among the other states. So parallel spins may lead by less or not at all."]}}